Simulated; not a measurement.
{"formula": "Au2SeS", "space_group": "Cm", "property": "orbital make-up of the electronic states", "method": {"name": "r²SCAN+rVV10, with Löwdin's projections of the states", "program": "our DFT code", "known_error": "In our tests on 61 crystals, our DFT code and VASP agreed within 0.05 eV on a centre and 1 point on a share nine times in ten, but another choice of orbitals often changes a share by 10 to 60% of itself, and typically moves a centre by 0.1 eV, or by 0.3 for an early metal's d and 0.7 for a metal's p."}, "notes": ["Our DFT code projects the states on free atoms' orbitals, made orthogonal by Löwdin's method, and our own script averages over energy, so counts and shares are approximate.", "A shell's centre is the mean energy of the middle 80% of its filled states, over all its element's atoms, and its marks are the means around their 10% and 90% points. Its count includes its share of the bonds, so a formally empty shell has one too.", "Energies are from the valence-band top, and states are counted down to −12 eV, or −17 for Se 4p and S 3p. A shell may have gaps between its marks, so its centre is a mean and needn't be a level. Weight in a distant band can pull a mark far out, and the centre too.", "The shares of the highest filled and the lowest empty state are means over any states that are degenerate with them. Those within 0.3 eV can differ, since a flatter band nearby can outweigh that state.", "The rest of the states lies in shells that aren't named, such as most elements' outer s, or in no orbital, as between the atoms. Most metals' empty p shells aren't projected on, so their neighbours' counts and shares take in part of that weight.", "These states are calculated without spin–orbit coupling, which would split Au 5d and Se 4p."], "caution": "The crystal's structure or ground state is in some doubt; see the notes after the results.", "values": {"filled_shells": {"Au 5d": {"electrons_per_atom": 9.4, "centre_eV": -3.75, "lower_mark_eV": -6.0, "upper_mark_eV": -1.9}, "Se 4p": {"electrons_per_atom": 4.4, "centre_eV": -3.36, "lower_mark_eV": -6.4, "upper_mark_eV": -1.0}, "S 3p": {"electrons_per_atom": 4.6, "centre_eV": -3.51, "lower_mark_eV": -6.5, "upper_mark_eV": -0.9}}, "shares_within_0.3_eV_of_the_valence_band_top_percent": {"S 3p": 35, "Se 4p": 34, "Au 5d": 23, "the rest": 8}, "shares_within_0.3_eV_of_the_conduction_band_bottom_percent": {"Se 4p": 33, "Au 5d": 31, "S 3p": 25, "the rest": 11}, "shares_of_the_highest_filled_state_percent": {"S 3p": 40, "Se 4p": 34, "Au 5d": 20, "the rest": 6}, "shares_of_the_lowest_empty_state_percent": {"Se 4p": 33, "Au 5d": 33, "S 3p": 23, "the rest": 11}}, "structure": {"cell": {"a": 8.284, "b": 3.59, "c": 6.262, "beta": 104.91}, "sites": [["Au", "2a", 0, 0, 0], ["Au", "2a", 0.4996, 0, 0.4857], ["Se", "2a", 0.1581, 0, 0.7236], ["S", "2a", 0.8529, 0, 0.2667]], "relaxed_in": "r²SCAN+rVV10", "starting_structure": "a calculated one from the Open Quantum Materials Database"}, "ground_state": {"method": "r²SCAN+rVV10", "program": "our DFT code", "energy_above_hull_meV_per_atom": 4, "magnetic_order": "none"}, "notes_on_the_results": {"notes": ["The remaining notes are on the crystal's structure and ground state.", "In r²SCAN+rVV10, a gap as narrow as this crystal's is often half the real one, or less."]}, "run_times": {"this_property": ["Our DFT code, r²SCAN+rVV10 single point with density of states (4 atoms, 405 k-points, 2,601-point k-mesh for the density of states): 22 s on 16 vCPUs (AMD EPYC)."]}}